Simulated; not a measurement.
{"formula": "ScTe2", "space_group": "Cmcm", "property": "electric field gradients and quadrupole couplings", "method": {"name": "r²SCAN+rVV10", "program": "dft", "known_error": "In our tests on 74 crystals, 83 quadrupole couplings of various elements lay typically 10% from the measured ones, and within 25% four times in five, though small ones can be far off."}, "notes": ["The gradients are for atoms at rest. Vzz is the tensor's principal value of largest size. A coupling is the size of eQVzz/h, for the isotope's tabulated quadrupole moment Q (Stone, IAEA, INDC(NDS)-0833, 2021). A site's number counts its element's sites in the structure's order.", "Spin–orbit coupling is left out, which can move the gradients at and beside Te. In our tests it moved some heavy elements' by next to nothing, and Bi's in Bi₂Se₃ by over half."], "caution": "Some of these results are doubtful; see the notes after them.", "values": {"sites": {"Sc": {"Vzz_1e21_V_per_m2": -0.63, "asymmetry": 0.71, "Vzz_axis": "along b", "isotope": "45Sc", "quadrupole_coupling_size_MHz": 3.36, "highest_NQR_line_MHz": 0.681}, "Te1": {"Vzz_1e21_V_per_m2": 63.0, "asymmetry": 0.28}, "Te2": {"Vzz_1e21_V_per_m2": 1.7, "asymmetry": 0.11}}}, "structure": {"cell": {"a": 4.149, "b": 15.018, "c": 5.723}, "sites": [["Sc", "4c", 0, 0.1759, 0.25], ["Te", "4c", 0, 0.5335, 0.25], ["Te", "4c", 0, 0.8146, 0.25]], "relaxed_in": "r²SCAN+rVV10", "starting_structure": "a calculated one from the Alexandria database"}, "ground_state": {"method": "r²SCAN+rVV10", "program": "dft", "energy_above_hull_meV_per_atom": 64, "magnetic_order": "none"}, "notes_on_the_results": {"notes": ["At Te1 and Te2, a coarser mesh of k-points may change the gradient by up to a quarter, or by 0.04 × 10²¹ V/m² where it is small.", "The remaining notes are on the crystal's structure and ground state.", "Another structure of this formula, one from Alexandria in space group Immm, lies 7 meV per atom below the crystal."]}, "run_times": {"this_property": ["r²SCAN+rVV10 single point with electric field gradients, 2 runs (6 atoms): 7 s (1,050 k-points) and 11 s (2,240 k-points) on 16 vCPUs (AMD EPYC)."]}}